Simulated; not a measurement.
{"formula": "YMg14Cu", "space_group": "P-6m2", "property": "plasma frequency and Fermi velocity", "method": {"name": "r²SCAN", "program": "The DFT code and BoltzTraP2 26.3.1", "known_error": "In our tests on 28 metals, its plasma frequencies missed the measured ones by 13% in the median and were mostly too high, most of all in the magnets Fe and FeSn, at 1.7 and 2.6 times the measured."}, "notes": ["BoltzTraP2 interpolated the bands from 336 irreducible k-points. The sums over the Fermi surface are at 300 K, without spin–orbit coupling. The plasma frequency is Drude's, unscreened. All electrons are taken to have one mean free path λ, which isn't calculated. Correlations that make electrons heavier are left out."], "caution": "The crystal's structure or ground state is in some doubt; see the notes after the results.", "structure": {"cell": {"a": 6.398, "c": 10.146}, "sites": [["Y", "1a", 0, 0, 0], ["Mg", "2h", "1/3", "2/3", 0.2374], ["Mg", "3j", 0.5072, 0.4928, 0], ["Mg", "3k", 0.4959, 0.5041, 0.5], ["Mg", "6n", 0.838, 0.162, 0.2651], ["Cu", "1b", 0, 0, 0.5]], "relaxed_in": "r²SCAN", "starting_structure": "a calculated one from the Alexandria database"}, "values": {"plasma_frequency_eV": 4.24, "rms_fermi_velocity_1e5_m_per_s": 5.88, "resistivity_times_mean_free_path_1e-16_ohm_m2": 17.7, "lowest_plasma_frequency_eV": 2.56, "highest_plasma_frequency_eV": 4.87, "resistivity_times_mean_free_path_along_best_axis_1e-16_ohm_m2": 13.8, "resistivity_times_mean_free_path_along_worst_axis_1e-16_ohm_m2": 40.8}, "ground_state": {"method": "r²SCAN", "program": "dft", "energy_above_hull_meV_per_atom": 75, "magnetic_order": "none"}, "notes_on_the_results": {"notes": ["The plasma frequency is 4.87 eV in the ab plane and 2.56 along c, with a root mean square of 4.24. On their own k-mesh, these sums have 0.45 states per eV and atom at the Fermi level.", "The resistivity times λ is 13.8 × 10⁻¹⁶ Ω m² in the ab plane and 40.8 along c, with a harmonic mean of 17.7.", "The remaining notes are on the crystal's structure and ground state.", "Another structure of this formula, one from the Materials Project in space group Amm2, lies 11 meV per atom below the crystal."]}, "run_times": {"this_property": ["r²SCAN single point with band energies, 7 runs (16 atoms, 144 k-points): from 12 s (bands at 30 k-points) to 39 s (bands at 320 k-points) on 16 vCPUs, summing to 3.0 min.", "BoltzTraP2, band interpolation and Boltzmann transport, 4 runs (16 atoms): from 5 s (12 bands, 30 irreducible k-points) to 8 s (12 bands, 336 irreducible k-points) on 4 vCPUs (Intel Xeon), summing to 26 s.", "Together these used 50 vCPU-minutes."]}}